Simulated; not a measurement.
{"formula": "Y3CoGe7", "space_group": "Amm2", "property": "optical response and colour of a metal", "method": {"name": "r²SCAN", "program": "dft", "known_error": "In our tests on 21 metals, its reflectance near 633 nm missed the measured one by 4 percentage points in the median, but by 19 to 28 in copper, TiN and AuAl₂, and in an earlier test by 38 in VN."}, "notes": ["The spectrum is that of independent particles, without local fields or spin–orbit coupling. The free electrons' damping isn't calculated, but taken as 0.1 eV. The transitions between bands are smeared by 0.1 eV, and their lifetimes, which would smooth peaks and dips, are left out.", "A reflectance is a flat surface's at normal incidence, and the colour is that of its mirror reflection in daylight. They and ε are means over polarisations. The film is free-standing and has that mean ε, and the sunlight is AM1.5G. The sphere is far smaller than the wavelength, and a value for a range is a mean over photon energy.", "The lowest plasmon is taken as the first energy at which ε₁ rises through zero with an ε₂ under 2, or under 5 if that zero is sharp. The strongest peak of energy loss can lie far higher. Over 8 eV ε₁ often grazes zero, so the plasmon can be many eV wide, and another zero could have counted. Its energy hasn't been tested against measurement.", "The remaining notes are on the crystal's structure and ground state.", "r²SCAN puts the magnetic metals Cr, Fe and Co too low in energy beside many of their compounds, so one that has been made can seem unstable, most of all where that element is among its competing phases."], "structure": {"cell": {"a": 4.142, "b": 4.063, "c": 25.279}, "sites": [["Y", "2a", 0, 0, 0], ["Y", "2a", 0, 0, 0.369], ["Y", "2b", 0.5, 0, 0.6858], ["Co", "2b", 0.5, 0, 0.8127], ["Ge", "2a", 0, 0, 0.1806], ["Ge", "2a", 0, 0, 0.5926], ["Ge", "2a", 0, 0, 0.7737], ["Ge", "2b", 0.5, 0, 0.0911], ["Ge", "2b", 0.5, 0, 0.2736], ["Ge", "2b", 0.5, 0, 0.4667], ["Ge", "2b", 0.5, 0, 0.9036]], "relaxed_in": "r²SCAN", "starting_structure": "a calculated one, made by putting other elements into a structure from the Materials Project or the Crystallography Open Database and relaxing it with the learned potential PET-OMat"}, "values": {"unscreened_plasma_energy_of_free_electrons_eV": 3.76, "least_unscreened_plasma_energy_over_polarisations_eV": 2.01, "polarisation_of_plasmon_and_onset": "along b", "lowest_plasmon_eV": 16.24, "interband_onset_eV": null, "reflectance_percent": {"450 nm": 57, "550 nm": 57, "633 nm": 59, "650 nm": 59}, "permittivity_at_633_nm": {"ε1": -1.6, "ε2": 26}, "interband_ε2": {"0.5 eV": 81, "0.75 eV": 50, "1 eV": 39, "1.25 eV": 34, "1.5 eV": 30, "2 eV": 26, "3 eV": 16, "5 eV": 8.7}, "plasmonic_quality_−ε1/ε2_at_633_nm": 0.06, "colour_CIELAB": {"L*": 81, "a*": 0, "b*": 1, "C*": 1}, "sunlight_absorbed_by_an_opaque_piece_percent": 38, "daylight_through_a_10_nm_film_percent": 18, "width_of_hyperbolic_range_eV": 0.0, "absorption_of_a_small_sphere_in_water_um2_per_um3": {"400 to 700 nm": 13, "700 to 1350 nm": 4.2}, "mean_interband_ε2_from_800_to_2500_nm": 43}, "ground_state": {"method": "r²SCAN", "program": "dft", "energy_above_hull_meV_per_atom": 66, "magnetic_order": "none"}, "notes_on_the_results": {"notes": ["The free electrons' plasma energy is 3.76 eV (4.2 along a, 4.5 along b and 2.0 along c). The plasmon is given for light polarised along b, where the crystal conducts best. That polarisation's ε₁ first rises through zero at 2.22 eV, but with an ε₂ of 19 that is too damped to count as a plasmon. The lowest zero that is sharp, or has little loss, is the plasmon at 16.24 eV.", "For light polarised along b, the ε₂ of the transitions between bands is already over 1 at 0.3 eV, the lowest energy that is looked at, so no onset is given. A clear window, in which it stays under 1 just above the plasmon, is looked for only where the plasmon lies under 5 eV.", "At 633 nm, by axis, ε is −3.0 + 23i along a, −2.2 + 21i along b and 0.23 + 36i along c. Depending on the polarisation, it reflects 58% along a, 56% along b and 63% along c, a contrast of 7 points.", "The absorption of a small sphere of it in water has no strong, clear peak between 0.5 and 5 eV, but rises to 61 μm² per μm³ by 5 eV. The sphere's plasmon needs ε₁ near −3.5 and a small ε₂.", "From 0.3 eV, the lowest energy that is looked at, to 1.96 eV, ε₁ is negative for one polarisation and positive for another, and that is the widest of several such stretches. But to count as hyperbolic it has to be larger in size than ε₂ in both, and no such range is 0.05 eV wide. Within that stretch it comes nearest at 0.31 eV, where ε is −161 + 219i along a, −148 + 241i along b and 42 + 81i along c."]}, "run_times": {"this_property": ["r²SCAN single point with independent-particle optics (11 atoms, 432 k-points, 157 bands, k·p interpolation between the k-points): 4.0 min on 4 vCPUs (AMD EPYC)."]}}